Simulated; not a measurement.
{"series": "HCOOH* → COOH* + H*, on the clean faces of conductors", "what_changes": "the face", "about": "These values are gathered from the members' own records, and the series may have further members that aren't given here. A pair of members is compared in the methods that have both. The methods disagree on it if two put it in opposite orders, each by more than any stated margin, and it's otherwise too close to tell if one is within that margin. Signs are counted likewise. A percentage is null where the mean size is within the margin. Agreement between methods doesn't show that they're right.", "quantities": [{"quantity": "the reaction's energy, in eV", "methods_and_checks": ["Plane-wave PAW DFT. rev-vdW-DF2 made the structures and vibrations, from starts that learned potentials proposed, and r²SCAN+rVV10, optB88-vdW and RPBE are single points on those structures. optB88-vdW is close kin to rev-vdW-DF2, so their agreement shows little, and RPBE has no dispersion, so it binds large fragments too weakly. A star marks what is adsorbed. Each fragment is alone in its cell on a clean face, where a film that grows is crowded and rough. Energies are electronic, with no zero-point energy unless they say so. Against 9 binding energies of H, O and small molecules on Ru, Rh and Ir, derived from measurements, the mean absolute error was 0.33 eV (29% of the mean size) in rev-vdW-DF2, 0.49 (43%) in r²SCAN+rVV10, 0.33 (29%) in optB88-vdW and 0.29 (25%) in RPBE. In rev-vdW-DF2, all of them were too strong. RPBE's error is mostly that of NH₃ and two alkanes, which it binds too weakly or not at all. In rev-vdW-DF2, 7 differences between them of over 0.2 eV (0.61 on average) were 25% off, and 100% had the right sign. So rev-vdW-DF2 missed our pass mark (0.2 eV and 25%, with differences under 50% off and 85% right in sign). Trends between faces are barely tested. No measured case had a halogen, a precursor or a large ligand, or was on Mo or a compound."], "members": [{"member": "Co(0001)", "rev-vdW-DF2": -0.44, "r²SCAN+rVV10": -0.53, "optB88-vdW": -0.35, "RPBE": -0.12}, {"member": "Cu(111)", "rev-vdW-DF2": 0.39, "r²SCAN+rVV10": 0.19, "optB88-vdW": 0.45, "RPBE": 0.58}, {"member": "Ir(100)", "rev-vdW-DF2": -0.95, "r²SCAN+rVV10": -1.14, "optB88-vdW": -0.88, "RPBE": -0.8}, {"member": "Ir(111)", "rev-vdW-DF2": -0.7, "r²SCAN+rVV10": -0.87, "optB88-vdW": -0.64, "RPBE": -0.56}, {"member": "Ir(211)", "rev-vdW-DF2": -1.01, "r²SCAN+rVV10": -1.17, "optB88-vdW": -0.94, "RPBE": -0.99}, {"member": "Mo(110)", "rev-vdW-DF2": -0.42, "r²SCAN+rVV10": -0.53, "optB88-vdW": -0.34, "RPBE": -0.51}, {"member": "Mo(111)", "rev-vdW-DF2": -0.33, "r²SCAN+rVV10": -0.42, "optB88-vdW": -0.3, "RPBE": -0.36}, {"member": "Mo(321)", "rev-vdW-DF2": -0.6, "r²SCAN+rVV10": -0.69, "optB88-vdW": -0.58, "RPBE": -0.54}, {"member": "Ni(111)", "rev-vdW-DF2": -0.4, "r²SCAN+rVV10": -0.5, "optB88-vdW": -0.33, "RPBE": -0.18}, {"member": "Pt(111)", "rev-vdW-DF2": -0.46, "r²SCAN+rVV10": -0.68, "optB88-vdW": -0.34, "RPBE": -0.26}, {"member": "Rh(100)", "rev-vdW-DF2": -0.78, "r²SCAN+rVV10": -1.0, "optB88-vdW": -0.67, "RPBE": -0.4}, {"member": "Rh(111)", "rev-vdW-DF2": -0.59, "r²SCAN+rVV10": -0.75, "optB88-vdW": -0.5, "RPBE": -0.41}, {"member": "Rh(211)", "rev-vdW-DF2": -0.56, "r²SCAN+rVV10": -0.69, "optB88-vdW": -0.51, "RPBE": -0.49}, {"member": "Ru(0001)", "rev-vdW-DF2": -0.73, "r²SCAN+rVV10": -0.86, "optB88-vdW": -0.64, "RPBE": -0.55}, {"member": "Ru(10-11)", "rev-vdW-DF2": -0.79, "r²SCAN+rVV10": -0.85, "optB88-vdW": -0.7, "RPBE": -0.85}, {"member": "Ru(10-15)", "rev-vdW-DF2": -0.53, "r²SCAN+rVV10": -0.54, "optB88-vdW": -0.53, "RPBE": -0.65}, {"member": "W(110)", "rev-vdW-DF2": -0.42, "r²SCAN+rVV10": -0.53, "optB88-vdW": -0.33, "RPBE": -0.58}], "agreement": {"margin": 0.05, "all methods but RPBE": {"on_each_member's_sign": {"agree": 17, "disagree": 0}, "on_each_pair's_order": {"agree": 101, "disagree": 2, "too_close_to_tell": 33}}, "all methods": {"on_each_member's_sign": {"agree": 17, "disagree": 0}, "on_each_pair's_order": {"agree": 78, "disagree": 24, "too_close_to_tell": 34}}, "r²SCAN+rVV10 against rev-vdW-DF2": {"on_each_member's_sign": {"agree": 17, "disagree": 0}, "on_each_pair's_order": {"agree": 110, "disagree": 1, "too_close_to_tell": 25}, "mean_difference": -0.132, "mean_absolute_difference_as_percent_of_the_mean_size": 22.2, "mean_absolute_difference_in_changes_between_members_as_percent_of_their_mean_size": 20.8}, "optB88-vdW against rev-vdW-DF2": {"on_each_member's_sign": {"agree": 17, "disagree": 0}, "on_each_pair's_order": {"agree": 111, "disagree": 0, "too_close_to_tell": 25}, "mean_difference": 0.07, "mean_absolute_difference_as_percent_of_the_mean_size": 11.8, "mean_absolute_difference_in_changes_between_members_as_percent_of_their_mean_size": 10.9}, "RPBE against rev-vdW-DF2": {"on_each_member's_sign": {"agree": 17, "disagree": 0}, "on_each_pair's_order": {"agree": 91, "disagree": 16, "too_close_to_tell": 29}, "mean_difference": 0.0971, "mean_absolute_difference_as_percent_of_the_mean_size": 25.4, "mean_absolute_difference_in_changes_between_members_as_percent_of_their_mean_size": 55.5}}}, {"quantity": "the barrier, as the rise from the reactants to the highest of them, the top and the products, in eV", "methods_and_checks": ["Plane-wave PAW DFT. rev-vdW-DF2 made the structures and vibrations, from starts that learned potentials proposed, and r²SCAN+rVV10, optB88-vdW and RPBE are single points on those structures. optB88-vdW is close kin to rev-vdW-DF2, so their agreement shows little, and RPBE has no dispersion, so it binds large fragments too weakly. A star marks what is adsorbed. Each fragment is alone in its cell on a clean face, where a film that grows is crowded and rough. Energies are electronic, with no zero-point energy unless they say so. Against 15 barriers of small molecules on Ru, Rh, Ir and NiAl, derived from measurements (three are those of functionals that match molecular beams, one of them RPBE), the mean absolute error was 0.41 eV (46% of the mean size) in rev-vdW-DF2, 0.50 (55%) in r²SCAN+rVV10, 0.35 (39%) in optB88-vdW and 0.16 (18%) in RPBE. On average rev-vdW-DF2 put the 7 from the gas 0.56 eV (77%) too low, the 5 splittings on the surface 0.29 eV (31%) too low and the 3 recombinations 0.28 eV (22%) too high. In rev-vdW-DF2, 29 differences between them of over 0.2 eV (0.87 on average) were 58% off, and 86% had the right sign. So rev-vdW-DF2 missed our pass mark (0.2 eV and 25%, with differences under 50% off and 85% right in sign). RPBE met it. Trends between faces are barely tested. No measured case had a halogen, a precursor or a large ligand, or was on Mo or a silicide."], "members": [{"member": "Co(0001)", "note": "The saddle's mode hardly changes the reacting C–H distance, so it's mainly another motion, such as a turn, a slide or an approach to the slab. ", "rev-vdW-DF2": 0.35, "r²SCAN+rVV10": 0.27, "optB88-vdW": 0.44, "RPBE": 0.72}, {"member": "Cu(111)", "rev-vdW-DF2": 1.16, "r²SCAN+rVV10": 1.05, "optB88-vdW": 1.25, "RPBE": 1.36}, {"member": "Ir(100)", "rev-vdW-DF2": 0.38, "r²SCAN+rVV10": 0.36, "optB88-vdW": 0.44, "RPBE": 0.53}, {"member": "Ir(111)", "rev-vdW-DF2": 0.65, "r²SCAN+rVV10": 0.65, "optB88-vdW": 0.7, "RPBE": 0.82}, {"member": "Ir(211)", "note": "The saddle's mode hardly changes the reacting C–H distance, so it's mainly another motion, such as a turn, a slide or an approach to the slab.", "rev-vdW-DF2": 0.1, "r²SCAN+rVV10": 0.06, "optB88-vdW": 0.16, "RPBE": 0.21}, {"member": "Mo(110)", "rev-vdW-DF2": 0.42, "r²SCAN+rVV10": 0.41, "optB88-vdW": 0.49, "RPBE": 0.29}, {"member": "Mo(111)", "rev-vdW-DF2": 0.38, "r²SCAN+rVV10": 0.37, "optB88-vdW": 0.45, "RPBE": 0.4}, {"member": "Mo(321)", "rev-vdW-DF2": 0.31, "r²SCAN+rVV10": 0.3, "optB88-vdW": 0.37, "RPBE": 0.45}, {"member": "Ni(111)", "rev-vdW-DF2": 0.52, "r²SCAN+rVV10": 0.44, "optB88-vdW": 0.59, "RPBE": 0.72}, {"member": "Pt(111)", "rev-vdW-DF2": 0.68, "r²SCAN+rVV10": 0.68, "optB88-vdW": 0.75, "RPBE": 0.69}, {"member": "Rh(100)", "rev-vdW-DF2": 0.22, "r²SCAN+rVV10": 0.07, "optB88-vdW": 0.32, "RPBE": 0.56}, {"member": "Rh(111)", "note": "The saddle's mode hardly changes the reacting C–H distance, so it's mainly another motion, such as a turn, a slide or an approach to the slab.", "rev-vdW-DF2": 0.46, "r²SCAN+rVV10": 0.41, "optB88-vdW": 0.49, "RPBE": 0.62}, {"member": "Rh(211)", "rev-vdW-DF2": 0.16, "r²SCAN+rVV10": 0.08, "optB88-vdW": 0.23, "RPBE": 0.25}, {"member": "Ru(0001)", "rev-vdW-DF2": 0.22, "r²SCAN+rVV10": 0.06, "optB88-vdW": 0.34, "RPBE": 0.55}, {"member": "Ru(10-11)", "rev-vdW-DF2": 0.09, "r²SCAN+rVV10": 0.06, "optB88-vdW": 0.17, "RPBE": 0.04}, {"member": "Ru(10-15)", "note": "The saddle's mode hardly changes the reacting C–H distance, so it's mainly another motion, such as a turn, a slide or an approach to the slab.", "rev-vdW-DF2": 0.19, "r²SCAN+rVV10": 0.24, "optB88-vdW": 0.19, "RPBE": 0.16}, {"member": "W(110)", "rev-vdW-DF2": 0.5, "r²SCAN+rVV10": 0.47, "optB88-vdW": 0.59, "RPBE": 0.37}], "agreement": {"margin": 0.05, "all methods but RPBE": {"on_each_member's_sign": {"agree": 17, "disagree": 0}, "on_each_pair's_order": {"agree": 102, "disagree": 2, "too_close_to_tell": 32}}, "all methods": {"on_each_member's_sign": {"agree": 16, "disagree": 0, "too_close_to_tell": 1}, "on_each_pair's_order": {"agree": 84, "disagree": 20, "too_close_to_tell": 32}}, "r²SCAN+rVV10 against rev-vdW-DF2": {"on_each_member's_sign": {"agree": 17, "disagree": 0}, "on_each_pair's_order": {"agree": 108, "disagree": 0, "too_close_to_tell": 28}, "mean_difference": -0.0476, "mean_absolute_difference_as_percent_of_the_mean_size": 13.4, "mean_absolute_difference_in_changes_between_members_as_percent_of_their_mean_size": 22.3}, "optB88-vdW against rev-vdW-DF2": {"on_each_member's_sign": {"agree": 17, "disagree": 0}, "on_each_pair's_order": {"agree": 113, "disagree": 0, "too_close_to_tell": 23}, "mean_difference": 0.0694, "mean_absolute_difference_as_percent_of_the_mean_size": 17.4, "mean_absolute_difference_in_changes_between_members_as_percent_of_their_mean_size": 10.5}, "RPBE against rev-vdW-DF2": {"on_each_member's_sign": {"agree": 16, "disagree": 0, "too_close_to_tell": 1}, "on_each_pair's_order": {"agree": 97, "disagree": 14, "too_close_to_tell": 25}, "mean_difference": 0.115, "mean_absolute_difference_as_percent_of_the_mean_size": 38.7, "mean_absolute_difference_in_changes_between_members_as_percent_of_their_mean_size": 62.7}}}]}